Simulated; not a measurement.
{"formula": "Nb4VO12", "space_group": "P1", "property": "Bader charges", "method": {"name": "r²SCAN+U (U = 1 eV on V), with Bader's analysis of the density", "program": "our DFT code", "known_error": "In our tests on over 100 crystals, our DFT code's and VASP's mean charges of an element differed by 0.01 e in the median, and by about 0.3 e at most, in perchlorates, where our DFT code's match a calculation with all the electrons."}, "notes": ["Sites are numbered by element in the order of the structure's list, and are given only where an element's atoms differ by 0.05 e or more.", "A Bader charge is not an oxidation state: in a salt it's usually smaller, and in an alloy it also counts how the atoms share the space.", "Our own script averages the atoms' charges, and gives any maximum of the density on a bond between two like atoms of a non-metal or metalloid to those atoms.", "The remaining notes are on the crystal's structure and ground state.", "r²SCAN+U can choose the wrong magnetic order, or give one to a crystal that really has none.", "A U can give moments to a compound with one d electron that really has none, as it does the metal SrVO₃, and VO₂, whose ions really pair."], "caution": "The crystal's structure or ground state is in some doubt; see the notes after the results.", "values": {"mean_charges_e": {"Nb": 2.89, "V": 2.19, "O": -1.14}, "charges_of_unlike_sites_e": {"O1": -1.1, "O2": -1.09, "O3": -1.19, "O4": -1.2, "O5": -1.23, "O6": -1.12, "O7": -1.16, "O8": -1.11, "O9": -1.17, "O10": -1.08, "O11": -1.15, "O12": -1.12}, "mean_basin_volumes_Å3": {"Nb": 9.3, "V": 7.1, "O": 14.2}}, "structure": {"cell": {"a": 5.077, "b": 5.553, "c": 7.65, "alpha": 84.78, "beta": 89.57, "gamma": 89.77}, "sites": [["Nb", "1a", 0, 0, 0], ["Nb", "1a", 0.0281, 0.0197, 0.4678], ["Nb", "1a", 0.4912, 0.4861, -0.0023], ["Nb", "1a", 0.527, 0.4879, 0.4773], ["V", "1a", 0.5348, 0.8896, 0.6993], ["O", "1a", 0.1333, 0.0171, 0.2374], ["O", "1a", 0.199, 0.332, 0.9365], ["O", "1a", 0.2557, 0.7513, 0.5562], ["O", "1a", 0.3251, 0.8538, 0.9037], ["O", "1a", 0.3516, 0.195, 0.5736], ["O", "1a", 0.4026, 0.5247, 0.2507], ["O", "1a", 0.6138, 0.5598, 0.7466], ["O", "1a", 0.7076, 0.2201, 0.0409], ["O", "1a", 0.7238, 0.8267, 0.4611], ["O", "1a", 0.8135, 0.7272, 0.0452], ["O", "1a", 0.8427, 0.0223, 0.7367], ["O", "1a", 0.8497, 0.338, 0.4424]], "relaxed_in": "r²SCAN+U (U = 1 eV on V)", "starting_structure": "a calculated one from the Materials Project"}, "ground_state": {"method": "r²SCAN+U", "program": "our DFT code", "energy_above_hull_meV_per_atom": 49, "magnetic_order": "ferromagnetic", "kind_of_order_is_decided_in_this_method": false}, "notes_on_the_results": {"notes": ["The remaining notes are on the crystal's structure and ground state.", "The magnetic order is undecided, since the lowest states are too close to rank with confidence.", "The gap depends on the order: in r²SCAN+U and on the same k-points, another state, with opposed spins and no net moment, has a gap that is 0.07 eV wider."]}, "run_times": {"this_property": ["Our DFT code, r²SCAN+U single point with Bader charges (17 atoms, 196 k-points, spin-polarised): 59 s on 16 vCPUs (AMD EPYC)."]}}